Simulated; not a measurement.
{"series": "Capture at the levels of Hf_Al–Hf_Al in wurtzite AlN", "what_changes": "the charge", "about": "These values are gathered from the members' own records, and the series may have further members that aren't given here. A pair of members is compared in the methods that have both. The methods disagree on it if two put it in opposite orders, each by more than any stated margin, and it's otherwise too close to tell if one is within that margin. Signs are counted likewise. A percentage is null where the mean size is within the margin. Agreement between methods doesn't show that they're right.", "quantities": [{"quantity": "the level above the valence band, in eV", "methods_and_checks": ["DFT, in supercells of 120 to 224 sites, with the screened hybrid HSE06, r²SCAN with 1/ε∞ of exact exchange (DD-r²SCAN), the middle-range hybrid HISS and plain r²SCAN. Each has its own band edges and its own curves, along the line between the two charges' minima. A small v is a vacancy. HSE06's levels passed their lab check, missing 55 measured ones, mostly in Si, Ge and GaN, by 0.13 eV on average (10% of the gap), while HISS's and r²SCAN's failed it. HSE06's differences within a host missed by 0.14 eV, nearly their own mean size, its only three in oxides were about 0.4 eV too shallow, and no gate oxide or silicon nitride was checked."], "members": [{"member": "(+2/+1)", "note": "Its own record has further notes.", "HSE06": 3.55, "DD-r²SCAN": 4.02, "HISS": 4.02, "r²SCAN": 2.99}, {"member": "(+1/0)", "note": "Its own record has further notes.", "HSE06": 4.4, "DD-r²SCAN": 4.95, "HISS": 4.96, "r²SCAN": 3.84}, {"member": "(0/-1)", "note": "Its own record has further notes.", "HSE06": 5.02, "DD-r²SCAN": 5.59, "HISS": 5.58, "r²SCAN": 4.47}, {"member": "(-1/-2)", "note": "It's outside the gap in r²SCAN.", "HSE06": 5.56, "DD-r²SCAN": 6.18, "HISS": 6.17, "r²SCAN": 5.04}], "agreement": {"margin": 0.03, "all methods": {"on_each_member's_sign": {"agree": 4, "disagree": 0}, "on_each_pair's_order": {"agree": 6, "disagree": 0}}, "DD-r²SCAN against HSE06": {"on_each_member's_sign": {"agree": 4, "disagree": 0}, "on_each_pair's_order": {"agree": 6, "disagree": 0}, "mean_difference": 0.552, "mean_absolute_difference_as_percent_of_the_mean_size": 11.9, "mean_absolute_difference_in_changes_between_members_as_percent_of_their_mean_size": 7.1}, "HISS against HSE06": {"on_each_member's_sign": {"agree": 4, "disagree": 0}, "on_each_pair's_order": {"agree": 6, "disagree": 0}, "mean_difference": 0.55, "mean_absolute_difference_as_percent_of_the_mean_size": 11.9, "mean_absolute_difference_in_changes_between_members_as_percent_of_their_mean_size": 6.3}, "r²SCAN against HSE06": {"on_each_member's_sign": {"agree": 4, "disagree": 0}, "on_each_pair's_order": {"agree": 6, "disagree": 0}, "mean_difference": -0.547, "mean_absolute_difference_as_percent_of_the_mean_size": 11.8}}}, {"quantity": "the mean of the two charges' relaxation energies, in eV", "methods_and_checks": ["DFT, in supercells of 120 to 224 sites, with the screened hybrid HSE06, r²SCAN with 1/ε∞ of exact exchange (DD-r²SCAN), the middle-range hybrid HISS and plain r²SCAN. Each has its own band edges and its own curves, along the line between the two charges' minima. A small v is a vacancy. These missed their lab check: 20 in HSE06, mostly in GaN, were too large by 0.17 eV on average (53% of their mean), as an offset and not a factor, though changes within a host were good to 28%."], "members": [{"member": "(+2/+1)", "note": "Its own record has further notes.", "HSE06": 0.91, "DD-r²SCAN": 0.99, "r²SCAN": 0.9}, {"member": "(+1/0)", "note": "Its own record has further notes.", "HSE06": 0.79, "DD-r²SCAN": 0.85, "HISS": 0.86, "r²SCAN": 0.78}, {"member": "(0/-1)", "note": "Its own record has further notes.", "HSE06": 0.73, "DD-r²SCAN": 0.74, "HISS": 0.78, "r²SCAN": 0.68}, {"member": "(-1/-2)", "HSE06": 0.61, "DD-r²SCAN": 0.64, "HISS": 0.68, "r²SCAN": 0.6}]}, {"quantity": "the classical barrier to capturing an electron, in eV, where the level is in the gap and the curves give one under 2.5", "methods_and_checks": ["DFT, in supercells of 120 to 224 sites, with the screened hybrid HSE06, r²SCAN with 1/ε∞ of exact exchange (DD-r²SCAN), the middle-range hybrid HISS and plain r²SCAN. Each has its own band edges and its own curves, along the line between the two charges' minima. A small v is a vacancy. These missed their lab check: half of 16 in HSE06 were 0.12 to 2.3 eV where the measured activation energy is under 0.09, so a high one doesn't show that the real capture is slow."], "members": [{"member": "(+2/+1)", "note": "Its own record has further notes. HSE06's is not found, as the level stops moving."}, {"member": "(+1/0)", "note": "Its own record has further notes. DD-r²SCAN's and HISS's rest on an extended curve.", "HSE06": 0.07, "r²SCAN": 0.04}, {"member": "(0/-1)", "note": "Its own record has further notes. DD-r²SCAN's rests on an extended curve.", "HSE06": 0.01, "DD-r²SCAN": 0.05, "HISS": 0.04, "r²SCAN": 0.02}, {"member": "(-1/-2)", "DD-r²SCAN": 0.01, "HISS": 0.02}]}]}